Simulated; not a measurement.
{"material": "amorphous ZnSnO₃", "defect": "Ga in place of Zn", "method": "These results are calculated by density functional theory, in the hybrid HSE06 unless a key names another functional. The film is modelled by 6 periodic cells, with no surface, which were chosen from 8 for a low energy and a wide gap. First the learned potential PET-MAD-S 1.6 quenched them from the melt at about 60 K/ps, with springs to keep hot anions from pairing. r²SCAN then aged each by keeping whichever of over 100 local disturbances lowered it, and r²SCAN+rVV10 relaxed it to zero stress. Plain r²SCAN then relaxed its atoms once more. Each site is a random Zn atom of a cell. The film only relaxes about the defect, and isn't melted or annealed with it, so an impurity that was there during growth may be bonded otherwise. Our plane-wave PAW DFT code relaxed each charge at fixed volume and spin, first in r²SCAN (500 eV) from distorted starts and from the neighbouring charges' structures, and then in HSE06 (450 eV) from the best of those, at the k-point (¼, ¼, ¼), with Γ too for the band edges. Spin–orbit coupling and zero-point motion are left out. Charged cells have Kumagai and Oba's correction, and vertical levels that of Gake et al., both in our own code, with the film's dielectric constants from perturbation theory in r²SCAN, at Γ in one to three of its cells.", "known_error": "In our tests, mostly on vacancies, H and main-group guests in oxides and nitrides, a site's thermodynamic level in HSE06 moved by 0.05 eV in VASP at the same structures (root mean square), by 0.2 in a cell four times as large, and by 0.2 with 60% more starts, which moved a mean of six sites by 0.1. Most hardly moved, and a few by 1 eV or more. Those starts moved HSE06's vertical levels by 0.4 eV, and formation energies in both HSE06 and r²SCAN by 0.2, apart from two sites in Si₃N₄. Where we compared them, HSE06's gaps of such cells lay from about 1.5 eV under measured ones (SiO₂ and AlN) to about 1 over (Nb₂O₅), so whether a level near an edge is in a real film's gap isn't settled.", "check_against_measurements": "In HSE06, eleven vertical levels in amorphous oxides were 0.9 eV from measured absorption, photoemission and detrapping energies (root mean square), which misses our bar of 0.6, though an absorption also has the attraction that these leave out. The error in a change was 1.2 eV, against 2.1 for predicting none. HSE06's thermodynamic levels in two silicate glasses failed against redox potentials in melts: under 80% of pairs were in order, and changes were worse than predicting none. A melt compensates each charge and these cells don't, and the errors follow the defect's charge, by about 1 eV for each unit.", "warnings": [], "definitions": "A level is the Fermi level at which two relaxed charges are equal in energy, whatever barrier lies between them. A vertical level keeps the atoms of its first charge, and has no attraction between electron and hole. Each method's edges are its own highest filled and lowest empty levels of the same cell with nothing added. They can be tail states, and they and the film's own traps can lie on the miscoordinated atoms that a fast quench leaves. U is the level at which a charge gains an electron less that at which it loses one. It is given only at sites where every carrier is on or beside the defect, and the spin on the Ga changes in both steps with no bond between anions made or broken, so its mean needn't be the difference of the mean levels. A carrier counts as spread if under about half of it lies in a sphere of 15 atoms' volume. So small a cell can't hold a shallow, hydrogen-like state. A state with no unpaired electron is spin-restricted. Each method has its own state of each charge, which is the lowest that it found, except that one with a spread carrier has to be 0.7 eV lower to count, and one with a carrier trapped elsewhere 0.5 eV. Charges that weren't tried can be lower, as the film itself can trap further carriers. A bond is any contact within 0.45 Å of the covalent radii's sum that no third atom bridges at over 80°. Formation energies have the Fermi level at the method's own valence edge, and exchange atoms with α-Ga and hcp Zn. They leave out what the glass itself gained, where undoing the defect shows a gain. If the Ga held all the change, its formal valence would be the charge plus 2.", "charges_tried": ["+1", "0", "−1"], "sites": 6, "levels": [{"charges": "+1/0", "above_valence_edge_in_hse06_ev": null, "below_conduction_edge_in_hse06_ev": null, "above_valence_edge_by_site_in_hse06_ev": [null, null, null, null, null, null], "notes_on_hse06": ["At all 6 sites there is no value, as a carrier is spread over the cell at charge 0."]}, {"charges": "0/−1", "above_valence_edge_in_hse06_ev": null, "below_conduction_edge_in_hse06_ev": null, "above_valence_edge_by_site_in_hse06_ev": [null, null, null, null, null, null], "notes_on_hse06": ["At 5 of the 6 sites there is no value, as a carrier is spread over the cell at charge 0 and −1.", "At 1 of the 6 sites there is no value, as a carrier is spread over the cell at charge 0."]}, {"charges": "+1/−1", "above_valence_edge_in_hse06_ev": {"mean": 3.09, "sites": 1}, "below_conduction_edge_in_hse06_ev": {"mean": -0.43, "sites": 1}, "above_valence_edge_by_site_in_hse06_ev": [null, null, null, null, null, 3.09], "above_valence_edge_in_r2scan_ev": {"mean": 2.12, "sites": 1}, "notes_on_hse06": ["At 5 of the 6 sites there is no value, as a carrier is spread over the cell at charge −1.", "At 1 of the 6 sites it lies above the conduction edge, so charge −1 is at best metastable.", "At 1 of the 6 sites a carrier lies mainly on the film's atoms beyond the defect's first neighbours at charge −1, in a trap that the film has anyway or that the defect made."]}], "states_in_hse06": [{"charge": "+1", "sites_where_it_is_the_lowest_of_the_charges_tried_somewhere_in_the_gap": 6, "sites_by_unpaired_electrons": {"0": 6}, "bonds_of_the_added_Ga": {"O": {"mean_number": 5.2, "mean_length_angstrom": 1.97}}, "formation_energy_in_r2scan_ev": {"mean": -2.35, "standard_deviation": 0.27, "sites": 6}}, {"charge": "0", "sites_by_where_its_carriers_lie": {"some spread over the cell": 6}, "sites_where_it_is_the_lowest_of_the_charges_tried_somewhere_in_the_gap": 0}, {"charge": "−1", "sites_by_where_its_carriers_lie": {"some spread over the cell": 5, "some trapped elsewhere in the film": 1}, "sites_where_it_is_the_lowest_of_the_charges_tried_somewhere_in_the_gap": 0, "sites_by_unpaired_electrons": {"0": 1}, "bonds_of_the_added_Ga": {"O": {"mean_number": 4.0, "mean_length_angstrom": 1.87}}, "formation_energy_in_r2scan_ev": {"mean": 1.61, "sites": 1}}], "film": {"cells": 6, "atoms_in_a_cell": {"O": 63, "Sn": 21, "Zn": 21}, "atoms_of_all_its_cells_by_number_of_bonds_in_r2scan": {"O": {"2": 3, "3": 251, "4": 124}, "Sn": {"4": 1, "5": 35, "6": 90}, "Zn": {"3": 5, "4": 87, "5": 31, "6": 3}}, "density_in_r2scan_rvv10_g_per_cm3": 6.31, "static_dielectric_constant_in_r2scan": 15.21, "electronic_dielectric_constant_in_r2scan": 4.31, "gap_in_hse06_ev": 2.5, "gap_in_r2scan_ev": 1.29, "cells_found_to_trap_one_hole_stably_with_nothing_added_in_hse06": "6 of 6", "level_of_that_hole_above_valence_edge_in_hse06_ev": {"mean": 0.72, "standard_deviation": 0.16, "sites": 6}, "cells_found_to_trap_one_electron_stably_with_nothing_added_in_hse06": "0 of 6"}, "run_times": ["a batch of r²SCAN relaxations in our DFT code, 62 runs (105 atoms): 14 to 668 s each on 16 vCPUs (AMD EPYC, Intel Xeon).", "a batch of r²SCAN single points in our DFT code, 6 runs (105 atoms): 11 to 14 s each on 16 vCPUs (AMD EPYC).", "a batch of HSE06 relaxations in our DFT code, 33 runs (105 atoms): 60 to 670 s each on 16 vCPUs (AMD EPYC).", "a batch of HSE06 single points in our DFT code, 6 runs (105 atoms): 33 to 40 s each on 16 vCPUs (AMD EPYC)."]}